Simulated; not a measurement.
{"formula": "CrPt3", "space_group": "Pm-3m", "property": "relaxed structure and ground state", "method": {"name": "optB88-vdW", "program": "VASP 6.6.1", "in_general": "The crystal is relaxed with density functional theory in VASP, a plane-wave PAW code, using optB88-vdW, a nonlocal van der Waals functional, with spin. DFT starts from a learned potential's guess (PET-MAD or PET-OMat) where that lies near the starting structure, and from the starting structure too where the guess goes far. A few collinear magnetic orders are tried wherever a moment survives, and the relaxation keeps the starting symmetry unless such an order lowers it. All this is at 0 K, for perfectly ordered crystals, without zero-point energy, spin–orbit coupling or a Hubbard U. VASP gives the energies, forces and stresses, and our own optimiser moves the atoms and the cell, with the stress corrected for the finite cutoff.", "caveats": ["This functional's exchange is a GGA's, which makes a magnetic insulator's gap far too narrow, or closes it. In our test rev-vdW-DF2 gave NiCl₂ 1.0 eV, where HSE06 gave 4.2."]}, "notes": ["This functional's exchange is a GGA's, which makes a magnetic insulator's gap far too narrow, or closes it. In our test rev-vdW-DF2 gave NiCl₂ 1.0 eV, where HSE06 gave 4.2."], "values": {"volume_Å3_per_atom": 15.05, "density_g_per_cm3": 17.58, "formation_energy_eV_per_atom": -0.246, "band_gap_eV": 0.0, "magnetic_order": "ferromagnetic", "net_spin_moment_μB_per_formula_unit": 2.72, "largest_atomic_spin_moment_μB": 2.77}, "structure": {"cell": {"a": 3.919}, "sites": [["Cr", "1a", 0, 0, 0], ["Pt", "3c", 0, 0.5, 0.5]], "relaxed_in": "optB88-vdW", "starting_structure": "a measured one from the Crystallography Open Database", "before_relaxation": {"space_group": "Pm-3m", "cell": {"a": 3.873}, "sites": [["Cr", "1a", 0, 0, 0], ["Pt", "3c", 0, 0.5, 0.5]]}}, "measured": ["Measured at an unlisted temperature: a = 3.873 Å (Bronger and Klemm, Zeitschrift für anorganische und allgemeine Chemie 319, 58, 1962; COD 1524103). The relaxed volume is 3.6% larger."], "notes_on_the_results": {"notes": ["Relaxed CrPt₃: space group Pm-3m, 4 atoms in the primitive cell, 15.05 Å³ per atom, 17.58 g/cm³", "Neighbours: Cr has 12 Pt at 2.77 Å [cuboctahedron]. Pt has 4 Cr at 2.77 Å and 8 Pt at 2.77 Å [cuboctahedron]. The shortest Cr–Cr distance is 3.92 Å.", "Formation energy: −0.246 eV per atom, from antiferromagnetic bcc Cr (space group Im-3m) and fcc Pt (space group Fm-3m).", "Magnetism: ferromagnetic, with a net moment of 2.72 μB per formula unit (μ₀M = 0.527 T). The moments within atomic spheres, whose radii are about 0.4 of each atom's shortest bond and so grow with it, are Cr 2.77, Pt −0.05 μB.", "This is the lowest state found from six collinear starts. On the structure relaxed from parallel spins, rougher runs with fewer k-points give the states these energies in meV per Cr, by the share of Cr–Cr pairs that are opposed: parallel, 0; 1/6 at 3.92 Å, +25; all at 3.92 Å, +64; 1/3 at 3.92 Å, +133. With each relaxed and with the full k-points, the best other state lies 15.7 meV per Cr higher. The list leaves out further states, from +153 up.", "Band gap (optB88-vdW): none, so it is a metal. The density of states at the Fermi level, averaged over about 0.1 eV, is 1.36 per eV per atom. Its spin polarisation is 56%, in favour of the majority spin."]}, "run_times": {"this_calculation": ["VASP, optB88-vdW single point, 9 runs: from 13 s (4 atoms, 5×5×5 k-mesh, spin-polarised, light settings) to 97 s (8 atoms, 216 k-points, spin-polarised, light settings) on 16 vCPUs, summing to 8.2 min.", "VASP, optB88-vdW single point, 2 runs (16 atoms, spin-polarised): 4.1 min (128 k-points, light settings) and 11 min (512 k-points) on 32 vCPUs (AMD EPYC).", "The learned potential PET-OMat, finite-difference Hessian to precondition DFT's relaxation, 4 runs: from 7 s (4 atoms) to 10 s (16 atoms) on 4 vCPUs (Intel Xeon), summing to 33 s.", "VASP, optB88-vdW relaxation, 3 runs (spin-polarised, 3 steps): from 79 s (4 atoms, 500 k-points) to 4.9 min (4 atoms, 2,048 k-points) on 16 vCPUs, summing to 11 min.", "VASP, optB88-vdW relaxation (16 atoms, 98 k-points, spin-polarised, 4 steps): 11 min on 32 vCPUs (AMD EPYC).", "VASP, optB88-vdW single point with band energies (4 atoms, 2,048 k-points, bands at 85 k-points, spin-polarised): 80 s on 16 vCPUs (AMD EPYC).", "Together these used 20 vCPU-hours."]}}